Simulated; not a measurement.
{"formula": "VNi5Zn4", "space_group": "P4/mmm", "property": "relaxed structure and formation energy", "method": {"name": "r²SCAN", "program": "dft", "known_error": "On alloys and other crystals with few anions or none in our tests, it missed measured formation enthalpies by 0.05 eV per atom and volumes by 1.5% on average. Its competing phases and elements may have used any of our builds. Put on one zero, their energies agreed within 0.13 meV per atom in nine of ten, but about one magnetic run in fifty ended in another state."}, "notes": ["A learned potential took the relaxation's first steps, and DFT finished it. No distortion of lower symmetry was looked for, except any that an order of spins or orbitals brings, so the crystal may be unstable against one.", "The hull is built from a list of measured and predicted phases of these elements, in the same method. Most of those were relaxed by a learned potential and then loosely by DFT, which in a few left the potential's cell as it was.", "In our tests the cohesive energies of 22 transition metals missed by 0.4 eV per atom on average, and a compound carries its elements' errors in proportion.", "The states at the Fermi level are averaged over about 0.1 eV.", "A label such as Ni1 counts that element's sites, in the structure's order.", "The formation energy is relative to bcc V, ferromagnetic fcc Ni and hcp Zn.", "Our list of phases has no other structure of this formula, so none was compared."], "structure": {"cell": {"a": 2.625, "c": 16.806}, "sites": [["V", "1a", 0, 0, 0], ["Ni", "1d", 0.5, 0.5, 0.5], ["Ni", "2h", 0.5, 0.5, 0.1022], ["Ni", "2h", 0.5, 0.5, 0.3019], ["Zn", "2g", 0, 0, 0.2033], ["Zn", "2g", 0, 0, 0.4011]], "relaxed_in": "r²SCAN", "before_relaxation": {"source": "a calculated one from the Alexandria database", "space_group": "P4/mmm", "cell": {"a": 2.671, "c": 16.912}, "sites": [["V", "1a", 0, 0, 0], ["Ni", "1d", 0.5, 0.5, 0.5], ["Ni", "2h", 0.5, 0.5, 0.1014], ["Ni", "2h", 0.5, 0.5, 0.3016], ["Zn", "2g", 0, 0, 0.2029], ["Zn", "2g", 0, 0, 0.4008]]}}, "values": {"formation_energy_eV_per_atom": -0.234, "energy_above_hull_meV_per_atom": 10, "cohesive_energy_eV_per_atom": 3.62, "band_gap_eV": 0.0, "states_at_fermi_level_per_eV_per_atom": 0.49, "unenhanced_sommerfeld_coefficient_mJ_per_K2_per_mol_of_atoms": 1.15, "density_g_per_cm3": 8.69, "volume_Å3_per_atom": 11.58, "magnetic_order": "none", "dimensions_of_bonding": 3, "is_polar": false, "nearest_neighbours_Å": {"Ni–Zn": 2.49, "V–Ni": 2.53}, "neighbours": {"V": "8 Ni at 2.53 Å and 4 V at 2.62 Å [cuboctahedron]", "Ni1": "8 Zn at 2.49 Å and 4 Ni at 2.62 Å [cuboctahedron]", "Ni2": "4 Zn at 2.52 Å, 4 V at 2.53 Å and 4 Ni at 2.62 Å [cuboctahedron]", "Ni3": "8 Zn at 2.49 Å and 4 Ni at 2.62 Å [cuboctahedron]", "Zn1": "8 Ni (4 at 2.49 and 4 at 2.52 Å) and 4 Zn at 2.62 Å [cuboctahedron]", "Zn2": "8 Ni at 2.49 Å and 4 Zn at 2.62 Å [cuboctahedron]"}, "shortest_distances_of_other_pairs_Å": {"V–Zn": 3.42}, "lowest_mixture_of_other_formulas": [{"formula": "NiZn", "space_group": "P4/mmm", "share_of_atoms": 0.8, "formation_energy_eV_per_atom": -0.254, "structure_is_from": "the Materials Project"}, {"formula": "V3Ni2", "space_group": "P2/m", "share_of_atoms": 0.125, "formation_energy_eV_per_atom": -0.192, "structure_is_from": "the Materials Project"}, {"formula": "VNi2", "space_group": "Immm", "share_of_atoms": 0.075, "formation_energy_eV_per_atom": -0.226, "structure_is_from": "the Materials Project"}], "energy_above_that_mixture_meV_per_atom": 10}, "notes_on_the_results": {"notes": ["The relaxed crystal is itself among the listed phases, one from Alexandria.", "Weak moments appear on a coarse mesh of k-points, but not on the finest."]}, "run_times": {"relaxation_and_ground_state": ["The learned potential PET-OMat, first guess at the structure, which DFT may not use (10 atoms): 8 s on 4 vCPUs (AMD EPYC).", "r²SCAN single point, 9 runs (10 atoms): from 12 s (72 k-points, spin-polarised) to 68 s (784 k-points, spin-polarised) on 4 vCPUs (AMD EPYC), summing to 4.6 min.", "r²SCAN single point, 3 runs (20 atoms, spin-polarised, light settings): from 21 s to 30 s (both of those: 256 k-points) on 16 vCPUs (AMD EPYC), summing to 77 s.", "r²SCAN relaxation, 2 runs (10 atoms, 392 k-points, spin-polarised): 19 s (5 steps) and 21 s (8 steps) on 16 vCPUs (AMD EPYC).", "r²SCAN single point with band energies (10 atoms, 484 k-points, bands at 214 k-points): 11 s on 16 vCPUs (AMD EPYC).", "Together these used 53 vCPU-minutes."]}}